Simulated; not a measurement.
{"material": "amorphous SiO₂/largely crystalline HfO₂ with an oxide layer of Sc", "family": "dipole layers between amorphous silica and largely crystalline hafnia", "design": {"dopant": "Sc", "codopant": null, "share": 50}, "added_cations_1e14_per_cm2": {"Sc": 7.26}, "method": "Learned potentials made this structure. NEP89 quenched the two films, and PET-MAD relaxed them, and then, with every mass set to 25 u, melted the middle of the stack at 5000 K, held it at 3200 K for 4.5 ps, cooled it to 1400 K in 9 ps and then to 100 K, and relaxed it. r²SCAN at 500 eV (PAW, Γ point, dipole correction) then relaxed it for up to 12 steps, towards 0.12 eV/Å. Atoms tagged 0 stayed where the potentials put them, and those tagged 2 moved as one body. The undoped stacks' and crystalline oxides' values were calculated beforehand in the DFT code, with the same PAW files. A threshold shift is the vacuum step of a blank, which is the same stack with a layer of HfO₂, less this stack's.", "check_against_measurements": "This method missed its check: for six elements, differences between mean shifts were 0.32 V off, where 0.25 was allowed and predicting no change gives 0.44. That supports a large change's direction, and not its size. The other quantities are unchecked. Measured with Sc alone, in other stacks: −0.05 V for a whole film of its oxide, with fixed charge taken out (Adachi et al., ECS Transactions 11(4), 157, 2007).", "limits": "There is no silicon channel, gate metal or fixed charge, and the layer was put at the interface by hand. The potentials have no explicit long-range electrostatics. PET-MAD's energies favour large dipoles more than r²SCAN's do, so it probably exaggerates differences between layers. The slab's free faces can set its gap. The melt's height is fixed by an assumed volume for each oxide, which the added thickness mostly repeats.", "note": "This is one small glass. Its step scatters from glass to glass by 0.6 to 1.2 V, depending on the layer, so only the mean of many is a prediction. A state's shares are as the DFT code divides it among the atoms, and another division would give other shares.", "zero_of_the_shifts": "The blank only adds HfO₂ to HfO₂, which should shift nothing, yet its vacuum step lies 0.26 ± 0.05 V from that of the stack with no layer, for an unknown cause. So the zero of these shifts is unsure by about that much, and those from the blank were mostly more negative than the measured ones. This layer's mean shift is negative from the blank and positive from the stack with no layer, so the calculation doesn't show which way it moves a threshold.", "threshold_shift_of_all_cells_V": {"mean": -0.062, "standard_error": 0.065, "cells": 127, "mean_from_the_stack_with_no_layer": 0.209}, "r2SCAN": {"vacuum_step_hafnia_less_silica_eV": -1.511, "slab_gap_eV": 3.833, "highest_filled_state_shares": {"O": 0.92, "Si": 0.03, "Hf": 0.0, "Sc": 0.05}, "lowest_empty_state_shares": {"O": 0.36, "Si": 0.0, "Hf": 0.31, "Sc": 0.33}, "threshold_shift_V": 0.495, "largest_force_left_eV_per_angstrom": 0.05, "dopants": {"Sc": {"effective_coordination_number": 4.53, "oxygen_bond_angstrom": 2.058, "share_of_its_oxygens_on_Si": 0.43, "share_of_its_oxygens_on_Hf": 0.68}}, "Si_O_Si_bridges": 40, "oxygens_on_one_Si": 16, "O_O_bonds": 0}, "structure_from_the_learned_potentials": {"cell_angstrom": [10.5, 10.5, 29.0], "elements": "O Si O O O Si Si Si Si O O Si O O O O Si O O O O O O Si O Si O O O O O Si O O O O Si O O Si O O Si O Si Si O O O Si Si Si Si O Si Si O Si O O O Si Si O O O O O O O O O O Hf O O O Hf Hf Hf O O O Hf O O O O Hf Hf Hf Hf O Hf Hf O O O O O Hf Hf O O O Hf Hf Hf O O O O O O O Hf O O O O O O O Hf O O Hf Hf Hf O O Hf O O O O Hf O O O O O O Hf O O Sc O O Sc Sc O Sc Sc O O O Sc O O O Sc O Sc", "tags": "10011101111111000001100011010111011110101011100001010001110100000111000122221112212121111111212211222121222122221112111221121212211122112211221211111111111111111111", "positions_angstrom": [[2.569, 2.764, 10.535], [4.524, 10.298, 5.982], [1.972, 4.996, 6.527], [3.067, 10.258, 9.983], [3.604, 5.182, 11.074], [3.59, 9.991, 13.196], [3.104, 3.962, 7.098], [4.03, 5.562, 12.596], [6.083, 9.697, 11.235], [1.041, 8.498, 10.284], [8.076, 6.566, 12.933], [1.829, 9.744, 10.898], [0.783, 0.494, 11.08], [7.467, 2.727, 10.314], [4.598, 0.019, 7.619], [3.506, 0.895, 5.318], [0.924, 6.164, 6.993], [7.426, 4.479, 6.375], [9.435, 8.549, 8.691], [4.707, 2.98, 15.88], [7.126, 2.829, 13.001], [1.912, 10.171, 6.923], [0.801, 6.593, 8.562], [9.848, 1.529, 6.326], [4.466, 4.161, 13.309], [8.801, 5.776, 11.647], [3.828, 8.836, 5.757], [9.454, 1.737, 12.201], [4.62, 3.964, 6.431], [3.238, 3.872, 17.782], [5.324, 6.547, 12.7], [10.444, 7.571, 9.541], [3.237, 8.404, 8.276], [6.998, 0.488, 11.567], [7.645, 6.425, 18.058], [4.884, 9.757, 12.289], [5.584, 9.194, 15.193], [7.57, 10.186, 7.575], [9.774, 4.618, 12.239], [2.565, 8.672, 6.802], [9.563, 9.556, 12.601], [9.697, 3.078, 6.732], [6.664, 2.097, 11.59], [6.914, 8.348, 11.527], [6.682, 7.432, 12.832], [2.15, 1.126, 6.201], [9.974, 0.565, 7.639], [9.91, 5.659, 6.609], [6.497, 2.114, 6.962], [2.644, 4.33, 10.03], [7.138, 0.727, 6.391], [9.666, 0.246, 11.524], [8.919, 4.444, 7.08], [8.658, 4.427, 8.699], [4.135, 9.626, 8.904], [7.348, 4.177, 9.616], [5.504, 9.454, 9.739], [3.072, 3.123, 16.35], [6.092, 4.233, 8.577], [2.705, 6.126, 13.359], [2.488, 2.455, 7.097], [8.942, 10.105, 8.457], [6.124, 3.7, 7.033], [1.508, 7.546, 6.319], [8.492, 1.073, 5.546], [7.469, 5.257, 10.819], [8.973, 0.126, 10.017], [9.594, 6.799, 10.677], [3.309, 4.565, 8.563], [6.03, 0.002, 5.446], [0.724, 1.404, 5.469], [1.07, 4.625, 10.156], [3.542, 2.725, 21.864], [5.292, 3.842, 22.145], [0.046, 5.252, 21.663], [5.286, 5.212, 23.614], [10.196, 7.182, 18.967], [7.032, 0.112, 19.532], [8.723, 8.253, 17.935], [7.045, 1.259, 23.255], [7.043, 0.002, 21.673], [9.997, 4.617, 17.732], [1.791, 10.462, 23.627], [6.883, 4.884, 19.371], [7.04, 7.976, 21.856], [0.042, 9.454, 17.831], [5.32, 0.979, 18.648], [1.731, 9.656, 19.96], [2.375, 7.525, 14.991], [3.821, 10.268, 19.388], [0.215, 5.323, 19.509], [0.973, 4.807, 13.98], [3.531, 5.252, 21.663], [8.943, 2.479, 14.139], [8.796, 3.84, 22.148], [8.789, 5.215, 23.615], [2.128, 6.405, 19.395], [5.376, 9.286, 20.042], [8.798, 10.463, 23.625], [5.293, 10.463, 23.628], [5.29, 9.093, 22.155], [3.494, 4.847, 19.435], [3.54, 0.001, 21.671], [5.8, 8.407, 16.58], [0.045, 2.725, 21.866], [3.536, 6.504, 23.249], [1.793, 3.843, 22.152], [10.321, 0.144, 19.537], [0.044, 0.003, 21.667], [0.039, 7.977, 21.859], [5.296, 2.405, 23.674], [1.785, 7.656, 23.678], [7.174, 3.402, 18.093], [0.515, 6.829, 14.192], [5.245, 3.918, 20.091], [3.544, 1.256, 23.255], [0.186, 1.542, 18.176], [5.831, 0.242, 15.409], [7.652, 9.975, 17.784], [1.795, 2.405, 23.682], [5.291, 7.653, 23.677], [9.7, 4.223, 14.891], [8.863, 4.256, 19.999], [7.038, 6.506, 23.244], [2.484, 1.624, 16.489], [7.035, 5.251, 21.659], [5.579, 6.487, 16.75], [8.791, 9.093, 22.151], [0.045, 1.254, 23.255], [3.269, 0.995, 13.508], [2.154, 4.054, 15.374], [1.592, 8.039, 18.343], [7.047, 2.726, 21.861], [8.786, 7.655, 23.675], [1.151, 9.278, 15.124], [1.692, 3.975, 20.048], [1.789, 9.093, 22.152], [3.538, 7.976, 21.864], [8.608, 1.377, 19.726], [9.918, 1.158, 15.161], [1.789, 5.213, 23.625], [8.794, 2.406, 23.682], [8.74, 9.264, 19.976], [0.039, 6.507, 23.248], [5.127, 5.928, 18.619], [3.976, 9.049, 14.549], [6.041, 3.806, 14.553], [5.106, 2.227, 11.387], [3.26, 9.129, 17.95], [0.499, 3.043, 11.183], [6.062, 1.678, 16.717], [6.838, 5.376, 15.587], [0.848, 0.537, 16.335], [9.992, 8.533, 14.305], [6.566, 8.396, 14.138], [1.593, 7.05, 16.695], [9.048, 7.609, 16.057], [9.115, 2.868, 18.393], [4.01, 6.501, 15.679], [1.486, 3.286, 12.847], [7.43, 2.562, 15.504], [3.46, 2.564, 12.353], [2.376, 9.256, 12.378], [8.819, 5.564, 16.275]]}, "structure_after_r2SCAN": {"cell_angstrom": [10.5, 10.5, 29.0], "elements": "O Si O O O Si Si Si Si O O Si O O O O Si O O O O O O Si O Si O O O O O Si O O O O Si O O Si O O Si O Si Si O O O Si Si Si Si O Si Si O Si O O O Si Si O O O O O O O O O O Hf O O O Hf Hf Hf O O O Hf O O O O Hf Hf Hf Hf O Hf Hf O O O O O Hf Hf O O O Hf Hf Hf O O O O O O O Hf O O O O O O O Hf O O Hf Hf Hf O O Hf O O O O Hf O O O O O O Hf O O Sc O O Sc Sc O Sc Sc O O O Sc O O O Sc O Sc", "tags": "10011101111111000001100011010111011110101011100001010001110100000111000122221112212121111111212211222121222122221112111221121212211122112211221211111111111111111111", "positions_angstrom": [[2.475, 2.685, 10.385], [4.524, 10.298, 5.982], [1.972, 4.996, 6.527], [3.062, 10.245, 9.99], [3.522, 5.069, 11.035], [3.548, 9.938, 13.159], [3.104, 3.962, 7.098], [3.937, 5.47, 12.546], [6.046, 9.622, 11.219], [1.03, 8.476, 10.267], [8.032, 6.514, 12.908], [1.81, 9.717, 10.882], [0.759, 0.458, 11.075], [7.461, 2.697, 10.28], [4.598, 0.019, 7.619], [3.506, 0.895, 5.318], [0.924, 6.164, 6.993], [7.426, 4.479, 6.375], [9.435, 8.549, 8.691], [4.492, 2.816, 15.758], [7.01, 2.721, 12.932], [1.912, 10.171, 6.923], [0.801, 6.593, 8.562], [9.848, 1.529, 6.326], [4.349, 4.06, 13.237], [8.767, 5.762, 11.602], [3.828, 8.836, 5.757], [9.397, 1.685, 12.17], [4.62, 3.964, 6.431], [2.952, 3.711, 17.602], [5.246, 6.44, 12.622], [10.43, 7.56, 9.53], [3.237, 8.404, 8.276], [6.949, 0.425, 11.526], [7.341, 6.231, 17.89], [4.844, 9.662, 12.266], [5.45, 9.06, 15.139], [7.57, 10.186, 7.575], [9.74, 4.589, 12.139], [2.565, 8.672, 6.802], [9.475, 9.489, 12.516], [9.697, 3.078, 6.732], [6.593, 2.026, 11.493], [6.859, 8.266, 11.511], [6.598, 7.323, 12.79], [2.15, 1.126, 6.201], [9.974, 0.565, 7.639], [9.91, 5.659, 6.609], [6.497, 2.114, 6.962], [2.565, 4.27, 9.964], [7.138, 0.727, 6.391], [9.638, 0.207, 11.496], [8.919, 4.444, 7.08], [8.658, 4.427, 8.699], [4.135, 9.626, 8.904], [7.344, 4.156, 9.601], [5.499, 9.402, 9.715], [2.85, 2.955, 16.174], [6.092, 4.233, 8.577], [2.59, 6.038, 13.254], [2.488, 2.455, 7.097], [8.942, 10.105, 8.457], [6.124, 3.7, 7.033], [1.508, 7.546, 6.319], [8.492, 1.073, 5.546], [7.431, 5.242, 10.795], [8.952, 0.147, 9.994], [9.561, 6.8, 10.656], [3.309, 4.565, 8.563], [6.03, 0.002, 5.446], [0.724, 1.404, 5.469], [0.994, 4.574, 10.057], [3.174, 2.512, 21.651], [4.924, 3.629, 21.932], [-0.323, 5.039, 21.45], [4.917, 5.0, 23.401], [9.858, 6.982, 18.724], [6.695, -0.073, 19.342], [8.378, 8.082, 17.728], [6.676, 1.046, 23.042], [6.674, -0.211, 21.46], [9.67, 4.387, 17.559], [1.423, 10.249, 23.414], [6.536, 4.667, 19.197], [6.671, 7.763, 21.643], [-0.295, 9.256, 17.632], [4.995, 0.797, 18.474], [1.377, 9.424, 19.764], [2.201, 7.443, 14.836], [3.467, 10.101, 19.176], [-0.127, 5.13, 19.313], [0.814, 4.718, 13.806], [3.162, 5.04, 21.451], [8.784, 2.328, 14.098], [8.427, 3.627, 21.935], [8.42, 5.002, 23.402], [1.778, 6.233, 19.2], [5.008, 9.093, 19.82], [8.429, 10.25, 23.412], [4.924, 10.25, 23.415], [4.921, 8.88, 21.942], [3.157, 4.692, 19.238], [3.171, -0.212, 21.458], [5.654, 8.265, 16.531], [-0.324, 2.512, 21.653], [3.167, 6.291, 23.036], [1.424, 3.63, 21.939], [9.967, -0.078, 19.341], [-0.324, -0.21, 21.454], [-0.33, 7.764, 21.646], [4.928, 2.192, 23.462], [1.416, 7.443, 23.466], [6.815, 3.15, 17.962], [0.365, 6.749, 13.978], [4.885, 3.72, 19.889], [3.175, 1.043, 23.042], [-0.112, 1.339, 18.042], [5.714, 0.109, 15.284], [7.419, 9.908, 17.598], [1.427, 2.192, 23.469], [4.922, 7.44, 23.464], [9.552, 4.087, 14.744], [8.518, 4.046, 19.797], [6.669, 6.293, 23.031], [2.261, 1.463, 16.342], [6.667, 5.038, 21.446], [5.375, 6.333, 16.619], [8.422, 8.88, 21.938], [-0.324, 1.041, 23.042], [3.26, 0.96, 13.415], [1.97, 3.908, 15.199], [1.249, 7.842, 18.118], [6.678, 2.513, 21.648], [8.417, 7.442, 23.463], [0.958, 9.142, 15.021], [1.348, 3.788, 19.835], [1.42, 8.88, 21.939], [3.169, 7.763, 21.652], [8.279, 1.178, 19.576], [9.714, 0.958, 15.074], [1.421, 5.0, 23.412], [8.425, 2.193, 23.469], [8.365, 9.034, 19.772], [-0.33, 6.294, 23.036], [4.822, 5.75, 18.449], [3.854, 8.965, 14.499], [5.882, 3.621, 14.464], [5.048, 2.166, 11.231], [2.882, 9.019, 17.706], [0.411, 2.977, 11.051], [5.832, 1.533, 16.632], [6.622, 5.218, 15.436], [0.643, 0.341, 16.231], [9.794, 8.39, 14.187], [6.447, 8.249, 14.114], [1.356, 6.843, 16.482], [8.811, 7.421, 15.884], [8.783, 2.641, 18.202], [3.83, 6.446, 15.545], [1.429, 3.232, 12.679], [7.287, 2.424, 15.467], [3.38, 2.495, 12.195], [2.327, 9.208, 12.358], [8.592, 5.386, 16.09]]}, "run_times": ["melt and quench of 2 cells with the learned potential PET-MAD, 64 runs (164 atoms): 3,988 to 5,623 s each on 4 vCPUs (AMD EPYC).", "r²SCAN relaxation, 127 runs (164 atoms): 100 to 1,087 s each on 16 vCPUs (AMD EPYC, Intel Xeon).", "HSE06 single point, 4 runs (164 atoms): 388 to 533 s each on 16 vCPUs (AMD EPYC)."]}